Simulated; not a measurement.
{"formula": "Mg3FeO4", "space_group": "Fmmm", "property": "magnetic ordering temperature, exchange couplings and magnons", "method": {"name": "r²SCAN linear response, with a classical Monte Carlo", "program": "The DFT code and UppASD 6.0.2"}, "notes": ["The spins are turned slightly, with all the electrons free to relax, and the energy is mapped on E = −Σ J e·e over pairs of unit vectors, so a positive J favours parallel spins.", "The magnons are from linear spin-wave theory without anisotropy.", "The response leaves out the U with which the crystal was relaxed.", "The Curie–Weiss temperature is much rougher than an ordering temperature, and can have the wrong sign where couplings compete.", "A coupling's neighbours are the number of such pairs that an atom of its first site has, on average.", "With the same couplings, quantum spins S would have mean-field and Curie–Weiss temperatures (S + 1)/S times as large as these classical ones.", "The remaining notes are on the crystal's structure and ground state.", "In our tests on oxides, the gap in r²SCAN with a U missed measured ones by 0.5 eV on average, and was about as often too wide as too narrow.", "r²SCAN+U can choose the wrong magnetic order, or give one to a crystal that really has none.", "With a U, an order of the d orbitals can distort a crystal far more than it really does."], "caution": "Some of these results are doubtful; see the notes after them.", "values": {"neel_temperature_K": 144, "mean_field_temperature_K": 265, "curie_weiss_temperature_K": -252, "model_keeps_the_order": true, "magnon_bandwidth_meV": 36, "fastest_magnon_speed_km_per_s": 16, "slowest_magnon_speed_km_per_s": 2.3, "mean_spins_with_what_they_induce_μB": {"Fe": 3.92}, "chief_couplings": [{"pair": "Fe–Fe", "distance_Å": 4.23, "neighbours": 4, "spins": "opposed", "J_meV": -16.6}, {"pair": "Fe–Fe", "distance_Å": 5.22, "neighbours": 4, "spins": "opposed", "J_meV": -0.1}, {"pair": "Fe–Fe", "distance_Å": 5.22, "neighbours": 4, "spins": "parallel", "J_meV": 0.08}, {"pair": "Fe–Fe", "distance_Å": 8.46, "neighbours": 4, "spins": "parallel", "J_meV": 0.43}]}, "structure": {"cell": {"a": 5.96, "b": 6.007, "c": 8.554}, "sites": [["Mg", "4a", 0, 0, 0], ["Mg", "8f", 0.25, 0.25, 0.25], ["Fe", "4b", 0, 0, 0.5], ["O", "8e", 0.25, 0.25, 0], ["O", "8i", 0, 0, 0.2418]], "relaxed_in": "r²SCAN+U (U = 2.5 eV on Fe)", "starting_structure": "a calculated one from the Alexandria database"}, "ground_state": {"method": "r²SCAN+U", "program": "dft", "energy_above_hull_meV_per_atom": 14, "magnetic_order": "antiferromagnetic"}, "notes_on_the_results": {"notes": ["In this calculation it is an insulator.", "All of one atom's couplings add up to: Fe +68.5 meV. In such a sum each counts as positive where it favours this order. The model fades them out between 7 and 14 Å, and each sum is of the faded ones, though the chief couplings are given whole. In the model, parallel spins lie 67 meV per spin above this order, with the structure held.", "In the model this order is stable against every small turn, so no spiral, canting or other order lies lower.", "In one direction its order has next to no stiffness, since its layers or chains are hardly coupled or since couplings cancel, and a lone layer or chain of such spins never quite orders. So the Monte Carlo's figure is only an estimate: the temperature at which the order spreads across the finite sample that was simulated, or across one of its layers. Whether and where the real crystal orders would depend on its anisotropy and on quantum fluctuations, which are left out.", "The response is on a k-mesh of 216 points, with a smearing of 0.05 eV.", "For Cr, Mn, Fe and Ni, r²SCAN's couplings are usually too strong (judging by Alaei et al., arXiv:2504.15764). Classical spins order too low, which partly hides that in the temperature.", "The remaining notes are on the crystal's structure and ground state.", "The crystal's structure is within 0.1 Å of space group I4/mmm.", "The crystal's relaxation began in space group I4/mmm with 8 atoms in the primitive cell, and didn't keep that symmetry.", "The lowest calculated mixture of competing phases rests on the fitted energy of Fe, with which that metal's compounds are usually off by 0.1 eV for each of its atoms, and seldom by over 0.3. Alloys and other metal-rich compounds of Fe are left out in r²SCAN+U, and one of them might lower the mixture."]}, "run_times": {"this_property": ["r²SCAN single point (16 atoms, 5×5×5 k-mesh, spin-polarised, light settings): 33 s on 4 vCPUs (Intel Xeon).", "r²SCAN single point with exchange couplings (16 atoms, 216 k-points, spin-polarised): 4.0 min on 4 vCPUs (Intel Xeon).", "UppASD, classical Heisenberg Monte Carlo temperature scan with the model's ground state and spin waves (2 spins and 150 couplings per cell, supercells of some thousands of spins): 2.2 min on 2 vCPUs (Intel Xeon).", "Together these used 22 vCPU-minutes."]}}